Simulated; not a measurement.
{"formula": "Hf2CoP2", "space_group": "P6_3/mmc", "property": "magnetocrystalline anisotropy and orbital moments", "method": {"name": "r²SCAN with spin–orbit coupling, in the projected form, by second variation, summed by tetrahedra", "program": "dft", "known_error": "On 20 ferromagnetic metals in our tests, given their measured structures and orders, it had the measured easy direction for 16 and the anisotropy constant within a factor of two for 10, but another order can reverse its sign. r²SCAN has no unique form for spins that can tilt. On 60 random magnets with small cells, in the DFT code but with smearing, older PAW data and coarser k-meshes, the spin–orbit part in its multicollinear form, which we trust less, differed from the projected form's by a median of 21%, and had the other sign for 6. In the projected form, second variation came within 10% of self-consistent runs for 56 of the 58 of those that had both."}, "notes": ["With so heavy an element, second variation can be a third off a self-consistent result.", "The anisotropy is for 0 K, and includes the dipolar energy. We haven't tested the orbital moments against measurements.", "An element's sites are numbered as they come in the structure.", "The remaining notes are on the crystal's structure and ground state.", "r²SCAN puts the magnetic metals Cr, Fe and Co too low in energy beside many of their compounds, so one that has been made can seem unstable, most of all where that element is among its competing phases.", "r²SCAN can give a metal moments that are too large, or that the real one lacks, and can choose the wrong order."], "values": {"anisotropy_constant_MJ_per_m3": 0.29, "anisotropy_energy_meV_per_magnetic_atom": 0.14, "easy_axis": "[120]", "hard_axis": "c", "direction_is_clear_of_the_k_point_error": true, "orbital_moments_μB": {"spins along [120]": {"Co": 0.067}, "spins along a": {"Co": 0.068}}}, "structure": {"cell": {"a": 3.802, "c": 12.334}, "sites": [["Hf", "4f", "1/3", "2/3", 0.6133], ["Co", "2b", 0, 0, 0.25], ["P", "2a", 0, 0, 0], ["P", "2c", "1/3", "2/3", 0.25]], "relaxed_in": "r²SCAN", "starting_structure": "a calculated one from the Alexandria database"}, "ground_state": {"method": "r²SCAN", "program": "dft", "energy_above_hull_meV_per_atom": 61, "magnetic_order": "antiferromagnetic"}, "notes_on_the_results": {"notes": ["In the calculated order, spins are opposed in 2/3 of the Co–Co pairs at 3.80 Å. The real crystal's pattern can be another.", "Spin–orbit coupling is added to the collinear state by second variation. In r²SCAN the spin moments within atomic spheres are Co ±0.70, P1 ±0.04 μB.", "The easiest direction is [120]. Spins along a cost 0.142 meV per magnetic atom more, and along c, the hardest, 0.285. The barrier between the first two is K = 0.294 MJ/m³, to within about 0.013 from the k-points and how they are summed. The order has less symmetry than the crystal, and this is for the domain whose spins are reversed by the shortest step along [110] and kept by that along a.", "In meV per magnetic atom, the energy along a less that along [120] is made of +0.131 from spin–orbit coupling in second variation with smearing, +0.013 from removing the smearing and −0.002 from the dipolar fields between the atoms (without a sample's shape). Half the change in each element's spin–orbit energy is Hf +0.118, Co +0.015, P +0.002. That splits what two elements cause together equally between them, and would add up to the first part if second order were exact.", "Orbital moments are means over a site's atoms, projected on orthogonalised (Löwdin) atomic orbitals, in second variation, and positive where parallel to the atom's spin.", "The dipolar part is summed over the spin density of the run without spin–orbit coupling. It leaves out each atom's field on itself, taking an atom to be all the points that lie nearest to it.", "In its projected form, r²SCAN sees the spin density only along the direction that is being tested, so a tilt of the spins away from that direction has no exchange field.", "The finest k-mesh has 1,200 points. The directions' energies are summed on it by tetrahedra, which have no smearing but converge more slowly with the k-mesh. The density, the spin and orbital moments and the elements' shares have a Gaussian smearing of 0.1 eV. The PAW data and the cutoff, of 561 eV, are the defaults of the DFT code."]}, "run_times": {"this_property": ["r²SCAN single point (20 atoms, 150 k-points, spin-polarised): 22 s on 8 vCPUs (Intel Xeon).", "NumPy and SciPy, dipolar sum over the spin density: 7 s on 8 vCPUs (Intel Xeon).", "r²SCAN single point with force-theorem magnetic anisotropy, continued from the converged state (20 atoms, 150 k-points, 1,200-point k-mesh for the non-self-consistent bands, spin-polarised): 5.7 min on 8 vCPUs (Intel Xeon).", "Together these used 50 vCPU-minutes."]}}